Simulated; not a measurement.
{"formula": "Ti2MoAu2", "space_group": "Cmmm", "property": "Bader charges", "method": {"name": "r²SCAN, with Bader's analysis of the density", "program": "our DFT code", "known_error": "In our tests on over 100 crystals, our DFT code's and VASP's mean charges of an element differed by 0.01 e in the median, and by about 0.3 e at most, in perchlorates, where our DFT code's match a calculation with all the electrons."}, "notes": ["A Bader charge is not an oxidation state: in a salt it's usually smaller, and in an alloy it also counts how the atoms share the space.", "Our own script averages the atoms' charges, and gives any maximum of the density on a bond between two like atoms of a non-metal or metalloid to those atoms.", "Electrons between the atoms, as in an electride, count as an atom's unless the density has a maximum there.", "The values leave out spin–orbit coupling."], "values": {"mean_charges_e": {"Ti": 1.3, "Mo": -0.98, "Au": -0.81}, "mean_basin_volumes_Å3": {"Ti": 10.2, "Mo": 20.1, "Au": 22.8}}, "structure": {"cell": {"a": 3.241, "b": 16.728, "c": 3.177}, "sites": [["Ti", "4i", 0, 0.0886, 0], ["Mo", "2c", 0.5, 0, 0.5], ["Au", "4j", 0, 0.318, 0.5]], "relaxed_in": "r²SCAN", "starting_structure": "a calculated one from the Alexandria database"}, "ground_state": {"method": "r²SCAN", "program": "our DFT code", "energy_above_hull_meV_per_atom": 71, "magnetic_order": "none"}, "run_times": {"this_property": ["Our DFT code, r²SCAN single point with Bader charges (5 atoms, 990 k-points): 16 s on 4 vCPUs (AMD EPYC)."]}}